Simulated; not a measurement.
{"formula": "SnSe", "space_group": "Cmcm", "property": "point defect", "of": {"defect": "Mg on Sn's site"}, "method": {"name": "HSE06 supercell at one k-point, with the atoms held where r²SCAN+rVV10 left them after a search in PBEsol, and corrected for its size", "program": "VASP 6.6.1, with our DFT code for the band gap and the permittivities, and pydefect 0.10.1 for the correction", "known_error": "This sort of defect wasn't checked systematically, but donors' levels deeper than 0.1 eV were 0.3 eV from measured ones on average, and anion vacancies' 0.5 eV."}, "notes": ["An electron that might trap itself beside it wasn't sought. Only the nearest neighbours are listed, so longer bonds may be left out.", "The remaining notes are on the crystal's structure and ground state.", "A real form can lie above another if it is made at high pressure or temperature. DFT can also misrank two forms, as r²SCAN puts rutile above anatase, and hcp Co above bcc."], "caution": "Some of these results are doubtful; see the notes after them.", "values": {"host_band_gap_eV": 0.48, "stable_charges": [0], "transition_levels": []}, "structure": {"cell": {"a": 4.249, "b": 11.787, "c": 4.224}, "sites": [["Sn", "4c", 0, 0.1252, 0.25], ["Se", "4c", 0, 0.3547, 0.25]], "relaxed_in": "r²SCAN+rVV10", "starting_structure": "a measured one from the Crystallography Open Database"}, "ground_state": {"method": "r²SCAN+rVV10", "program": "our DFT code", "energy_above_hull_meV_per_atom": 20, "magnetic_order": "none"}, "notes_on_the_results": {"notes": ["By its imaginary polar vibration the perfect crystal would distort at 0 K, and these numbers are for the undistorted form.", "Charges from +2 to −2 were calculated, in a supercell of 48 atoms whose images lie 11.8 Å apart. There, at one mean-value k-point, away from Γ, VASP relaxed 16 defect structures with PBEsol, and then, with r²SCAN+rVV10, the best at each charge that the defect held. A relaxation stops, often at its first step in the second functional, once it is predicted to gain under 4 meV more in the first or 8 meV in the second, and that gain is counted. One that runs out of steps may have up to 50 meV left. The size correction (after Kumagai and Oba) uses a static permittivity taken as 21 to over 200 by axis. In our DFT code's perturbation theory with r²SCAN a polar vibration is imaginary, at 68i cm⁻¹, so the crystal has no static permittivity of its own, and that vibration is taken as real and very soft.", "VASP then ran HSE06 on one of the defect's structures and on the perfect cell, with the atoms held. Those are the states that were stable in r²SCAN or might become so, and the hybrid hasn't tested any other charge. The valence-band top is the perfect cell's highest level, moved by r²SCAN's step from its k-point to the true top, and the gap of 0.5 eV is HSE06's by our DFT code. These values leave out spin–orbit coupling, which narrows the ground state's gap by 0.03 eV.", "The defect is neutral at every Fermi level, with no level found in the gap. No positive state was found to be stable in the gap. No negative state was found to be stable in the gap.", "Counting from the valence-band top, the study from r²SCAN+rVV10's energies, in the same gap, has no level in the gap.", "At a charge of 0, it has 5 Se at 2.52 to 2.93 Å, where Sn had 5 Se at 2.70 to 3.01 Å, and lies 0.7 Å off the site.", "The remaining notes are on the crystal's structure and ground state.", "The crystal lies 20 meV per atom above another structure of this formula, one from the Materials Project in space group Pnma.", "In r²SCAN+rVV10, a gap as narrow as this crystal's is often half the real one, or less."]}, "run_times": {"this_property": ["Our DFT code, r²SCAN single point, 2 runs (4 atoms): 4 s (120 k-points) and 7 s (420 k-points) on 4 vCPUs (AMD EPYC).", "Our DFT code, r²SCAN single point with band energies, 4 runs (4 atoms): from 5 s (192 k-points, bands at 4 k-points) to 7 s (216 k-points, bands at 24 k-points) on 4 vCPUs, summing to 26 s.", "Our DFT code, HSE06 single point with band energies (4 atoms, 189 k-points, bands at 10 k-points): 85 s on 16 vCPUs (Intel Xeon).", "Our DFT code, r²SCAN DFPT Γ-point phonons, permittivity and Born charges with their ground state (4 atoms, 420 k-points, 990-point k-mesh for the density and further k-points of its own for the field's response): 53 s on 16 vCPUs (AMD EPYC).", "pydefect, finite-size charge corrections, 14 runs: 2 to 3 s each on 4 vCPUs, summing to 39 s.", "Its runs, timed or not, include those on the perfect crystal, and the semilocal search for the defect's structures."]}}